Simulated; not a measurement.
{"formula": "Cs2LiScCl6", "space_group": "R-3m", "property": "point defect", "of": {"defect": "O on Cl's site", "site": ["Cl", "18h", 0.1627, 0.8373, 0.0401]}, "method": {"name": "r²SCAN+rVV10 supercell at one k-point, searched from several starting structures in PBEsol, corrected for its size, and set against HSE06's band edges", "program": "VASP 6.6.1, with our DFT code for the band edges and the permittivity, and pydefect 0.10.1 for the correction", "known_error": "Twenty-four acceptors' levels were 0.26 eV from measured ones on average, and mostly too deep; formation energies were 0.5 eV off for Schottky and Frenkel pairs, nearly all in halides, and a like calculation of neutral oxygen vacancies was 0.8 eV off."}, "notes": ["Charges from +3 to −1 were calculated, in a supercell of 60 atoms whose images lie 12.5 Å apart. There, at one mean-value k-point, away from Γ, VASP relaxed 20 defect structures with PBEsol, and then, with r²SCAN+rVV10, the best at each charge that the defect held. A relaxation stops, often at its first step in the second functional, once it is predicted to gain under 4 meV more in the first or 8 meV in the second, and that gain is counted. One that runs out of steps may have up to 50 meV left. The size correction (after Kumagai and Oba) uses a static permittivity of 7.4 to 8.5 by axis. Of two sites it is on the one that is lowest at a charge of −1, by 0.37 eV in PBEsol. Its other charges were started only there, and on another site its levels may differ.", "The remaining notes are on the crystal's structure and ground state.", "The gap of a halide in r²SCAN+rVV10 is typically 25 to 35% too narrow, by our tests."], "caution": "Some of these results are doubtful; see the notes after them.", "values": {"host_band_gap_eV": 5.41, "stable_charges": [1, 0, -1], "transition_levels": [{"charges": "+1/0", "above_valence_band_eV": 1.48, "below_conduction_band_eV": 3.93}, {"charges": "0/-1", "above_valence_band_eV": 1.58, "below_conduction_band_eV": 3.83}], "formation_energy_with_fermi_level_at_valence_band_top_eV": {"+1": 0.82, "0": 2.3, "-1": 3.88}, "formation_energy_with_fermi_level_in_mid_gap_eV": 1.18, "growth_for_these_energies": {"favours_the_defect": "most", "chemical_potentials_from_elements_at_0_K_eV": {"O": -1.55, "Cl": -1.2}, "in_equilibrium_with": ["Cl₂ gas at 1000 K and 1 bar", "solid CsCl from the Materials Project", "solid Sc₂O₃ from the Materials Project", "solid Cs₃Li₂Cl₅ from the Materials Project"]}, "unpaired_electrons": {"+1": 0, "0": 1, "-1": 0}, "capture_of_a_carrier": {"charge_before": 0, "captures": "electron", "zero_phonon_line_eV": 3.83, "relaxation_energy_eV": 1.44, "mean_phonon_energy_meV": 44, "huang_rhys_factor": 32.5, "classical_barrier_to_nonradiative_capture_eV": 0.99, "emission_peak_if_radiative_eV": 2.39, "emission_width_at_300_K_eV": 0.71}}, "structure": {"cell": {"a": 7.224, "c": 35.647}, "sites": [["Cs", "6c", 0, 0, 0.1261], ["Cs", "6c", 0, 0, 0.2893], ["Li", "6c", 0, 0, 0.4109], ["Sc", "3a", 0, 0, 0], ["Sc", "3b", 0, 0, 0.5], ["Cl", "18h", 0.1588, 0.8412, 0.4583], ["Cl", "18h", 0.1627, 0.8373, 0.0401]], "relaxed_in": "r²SCAN+rVV10", "starting_structure": "a measured one from the Crystallography Open Database"}, "ground_state": {"method": "r²SCAN+rVV10", "program": "our DFT code", "energy_above_hull_meV_per_atom": 0, "magnetic_order": "none"}, "notes_on_the_results": {"notes": ["Aligned by the mean electrostatic potential, HSE06's valence-band top lies 0.57 eV below r²SCAN+rVV10's, and its conduction-band bottom 0.54 eV above r²SCAN+rVV10's, whose gap is 4.31 eV with the supercell's settings. Unless it is said below, a deep level stays put while those edges move, so its depth changes by that edge's shift.", "At a charge of −1, it has 1 Li at 1.81 Å and 1 Sc at 1.81 Å, where Cl had 1 Sc at 2.49 Å and 1 Li at 2.52 Å, and one Li atom has moved 0.9 Å towards the defect's site. At a charge of 0, with one unpaired electron and 86% of the atoms' spin on one O, it has 1 Li at 1.96 Å and 1 Sc at 2.04 Å, where Cl had 1 Sc at 2.49 Å and 1 Li at 2.52 Å, and lies 0.3 Å off the site, and one Li atom has moved 0.8 Å towards the defect's site. At a charge of +1, it has 1 Cl at 1.70 Å and 1 Sc at 2.04 Å, where Cl had 1 Sc at 2.49 Å and 1 Li at 2.52 Å (of which 1 Li is now 4.40 Å away), and lies 2.1 Å off the site.", "At a charge of 0 the defect can capture an electron from the conduction-band bottom, which frees 3.83 eV. The atoms then move, by 4.8 amu^½ Å in mass-weighted distance, and give 1.44 eV to phonons, so the emission peaks at 2.39 eV. Of that relaxation, 0.38 eV is the correction for the cell's size, mostly for the ions' polarisation beyond it. The motion and its forces are only those within the cell. By the forces that set off that motion, the phonons' mean energy is 44 meV, and so the Huang–Rhys factor is 32. That makes the band 0.60 eV wide at half its height in the cold, and 0.71 eV at 300 K. The two states' parabolas cross 0.99 eV up, which is the classical barrier to capture without light. Any error in HSE06's gap passes into these energies. Stiff modes rule the phonons' mean energy, so the Huang–Rhys factor is a lower bound. The electron is taken from its band's edge, though by this method it first traps itself in this crystal, by 0.75 eV, which would lower the zero-phonon line by as much. In our tests in GaN, this method's emission peaks were 0.15 to 0.9 eV too low.", "These numbers aren't settled, and are only for information. With the Fermi level at the valence-band top, the formation energy came out at 4.89 eV at a charge of +3 and 0.86 eV at +2.", "Cl₂ and O₂ are taken as no richer than at 1000 K and 1 bar, and all else is at 0 K. With the Fermi level less than 1.53 eV below the conduction-band bottom its energy is below zero, so it would form until it had pushed the Fermi level back.", "The charge 0 is stable by only 0.05 eV, which is within this method's error, so it may not be stable at all. At a charge of +1 it has moved so far that it is really an interstitial beside a vacancy. Only the nearest neighbours are listed, so longer bonds may be left out. HSE06 often makes so wide a gap too narrow, by a few tenths of an eV or, in the widest, by over 2 eV, so levels may lie further from one edge or both than is given, and one just inside the true gap may be missed. The edges' error also passes into the formation energies of charged states, and of those with a shallow or localised carrier."]}, "run_times": {"this_property": ["Our DFT code, r²SCAN single point, 2 runs (20 atoms): 8 s (25 k-points) and 22 s (108 k-points) on 4 vCPUs (AMD EPYC).", "Our DFT code, r²SCAN single point with band energies (20 atoms, 25 k-points, bands at 26 k-points): 11 s on 16 vCPUs (AMD EPYC).", "Our DFT code, r²SCAN single point with band energies (20 atoms, 25 k-points, bands at 3 k-points): 10 s on 4 vCPUs (AMD EPYC).", "Our DFT code, HSE06 single point (20 atoms, 16 k-points): 31 s on 16 vCPUs (AMD EPYC).", "Our DFT code, r²SCAN single point with band energies (20 atoms, 32 k-points, bands at 4 k-points): 24 s on 4 vCPUs (Intel Xeon).", "Our DFT code, r²SCAN DFPT Γ-point phonons, permittivity and Born charges with their ground state (20 atoms, 25 k-points, further k-points of its own for the field's response): 31 s on 16 vCPUs (AMD EPYC).", "pydefect, finite-size charge corrections, 23 runs: 2 to 3 s each on 4 vCPUs (AMD EPYC), summing to 58 s.", "Its runs, timed or not, include those on the perfect crystal, and any on an element, but not those behind its hull of competing phases."]}}